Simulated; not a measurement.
{"formula": "Ba2NdSbO6", "space_group": "R-3", "property": "point defect", "of": {"defect": "Zr on Nd's site"}, "method": {"name": "DD-RSH-CAM supercell at one k-point, with the atoms held where r²SCAN left them after a search in PBEsol, and corrected for its size", "program": "Our DFT code for the hybrid's energies, with VASP 6.6.1 for the search and the defect's orbitals, our DFT code for the band gap and the permittivities, and pydefect 0.10.1 for the correction", "known_error": "Seventeen donors' levels were 0.19 eV from measured ones on average, but the six deeper than 0.1 eV were 0.4 off and the worst 1.7. Those checks against measurement, and any on this hybrid's levels in the notes, took its energies from VASP, and weren't repeated with our DFT code's, which are used here."}, "notes": ["Charges from +1 to −3 were calculated, in a supercell of 60 atoms whose images lie 10.5 Å apart. There, at one mean-value k-point, away from Γ, VASP relaxed 17 defect structures with PBEsol, and then, with r²SCAN, the best at each charge that the defect held. A relaxation stops, often at its first step in the second functional, once it is predicted to gain under 4 meV more in the first or 8 meV in the second, and that gain is counted. One that runs out of steps may have up to 50 meV left. The size correction (after Kumagai and Oba) uses a static permittivity of 21 to 26 by axis.", "Where Zr has a partly filled d or f shell, its levels are less sure, since its structures and spins come from semilocal functionals, and a hybrid too can misplace such a shell.", "Each charge's spin was chosen at a k-point that splits degenerate levels, and in PBEsol unless another came close there, so a higher one may be the true one. Only the nearest neighbours are listed, so longer bonds may be left out.", "In our tests on nine oxides of Zn, Cd or main-group metals, DD-RSH-CAM's gap was always wider than the measured one, by 0.7 eV on average. So this gap may be too wide, and levels may lie nearer one edge or both than is given.", "The remaining notes are on the crystal's structure and ground state.", "Nd is calculated as trivalent, with its 4f electrons held in the core, so their moment and levels are left out. Its PAW file is pslibrary's, regenerated with an added f projector that was set by agreement with VASP.", "The gap in r²SCAN is usually too narrow, but the 4f levels that are left out, above all Pr's and Tb's, can really lie inside a wide gap, and make the real one narrower still.", "The ground state's values with spin–orbit coupling are our DFT code's without it, plus the changes that VASP finds in r²SCAN, since our DFT code can't add it with our PAW files that hold 4f electrons in the core."], "caution": "Some of these results are doubtful; see the notes after them.", "structure": {"cell": {"a": 6.087, "c": 14.798}, "sites": [["Ba", "6c", 0, 0, 0.251], ["Nd", "3a", 0, 0, 0], ["Sb", "3b", 0, 0, 0.5], ["O", "18f", 0.0273, 0.4727, 0.2443]], "relaxed_in": "r²SCAN", "starting_structure": "a calculated one from the Materials Project"}, "values": {"host_band_gap_eV": 7.14, "stable_charges": [1, -1, -3], "transition_levels": [{"charges": "+1/-1", "above_valence_band_eV": 5.36, "below_conduction_band_eV": 1.78}, {"charges": "-1/-3", "above_valence_band_eV": 5.4, "below_conduction_band_eV": 1.74}]}, "ground_state": {"method": "r²SCAN", "program": "our DFT code", "energy_above_hull_meV_per_atom": 0, "magnetic_order_without_4f_moments": "none"}, "notes_on_the_results": {"notes": ["VASP then ran DD-RSH-CAM on six of the defect's structures and on the perfect cell, with the atoms held. Those are the states that were stable in r²SCAN or might become so, with any other spin that lay lowest in PBEsol but that neither of the two could hold, and the hybrid hasn't tested any other charge. The valence-band top is the perfect cell's highest level, moved by r²SCAN's step from its k-point to the true top, and the gap of 7.1 eV is DD-RSH-CAM's by our DFT code. These values leave out spin–orbit coupling, which hardly changes the ground state's gap. The 4f electrons of Nd are held in the core, so any band edge, level or trapping that they would bring is left out. DD-RSH-CAM's share of exact exchange falls from 100% at short range to 25% at long range, which is the inverse of the crystal's electronic permittivity, and is half way between at 0.3 Å. Our DFT code then ran each of VASP's DD-RSH-CAM supercells again, with its own PAW files, starting from VASP's spins, and sought no other spin. The hybrid's energies and forces, the potentials for its size corrections and the perfect cell's levels are all our DFT code's. VASP's runs give only the shapes and heights of the defect's orbitals, which decide whether a state counts, and the atoms' shares of the spin.", "As the Fermi level rises through the gap, the defect's charge goes from +1 to −1, then −3. (+1/−1) lies 5.36 eV above the valence-band top and 1.78 eV below the conduction-band bottom. It takes more than one electron at once (negative U), and there the charge 0 lies 0.66 eV higher. (−1/−3) lies 5.40 eV above the valence-band top and 1.74 eV below the conduction-band bottom. It takes more than one electron at once (negative U), and there the charge −2 lies 0.73 eV higher.", "Counting from the valence-band top, the study from r²SCAN's energies, in HSE06's gap of 5.7 eV, has (+1/0) at 4.37 eV; (0/−3) at 4.53 eV. That puts (+1/0) 1.36 eV and (0/−3) 1.20 eV below HSE06's conduction-band bottom. That study's energy at a charge of 0 isn't plain r²SCAN's, whose self-interaction tends to spread a carrier. The trapped electron's energy is taken from its orbital, as calculated in the same structure without that carrier. Not all of that study's levels are settled.", "At a charge of +1, it has 6 O at 2.15 Å, where Nd had 6 O at 2.33 Å. At a charge of −1, it has 6 O at 1.91 to 2.18 Å, where Nd had 6 O at 2.33 Å. At a charge of −3, it has 6 O at 1.94 to 2.23 Å, where Nd had 6 O at 2.33 Å, and 4 O atoms have moved 0.6 to 0.7 Å off their sites.", "At a charge of −1, DD-RSH-CAM leaves a force of 1.3 eV/Å, net of any in the perfect cell, on an atom, so that state might gain up to some tenths of an eV by relaxing. With self-interaction taken out, the study in r²SCAN traps an electron 1.36 eV from the conduction-band bottom, at a charge of 0. Methods can differ by half an eV or more on such a carrier, even on one structure."]}, "run_times": {"this_property": ["Our DFT code, r²SCAN DFPT permittivity and Born charges with their ground state (10 atoms, 4×4×4 k-mesh, 4×4×4 k-mesh for the field's response in a reduced basis, 8×8×8 k-mesh for the sum of the electric susceptibility): 58 s on 16 vCPUs (AMD EPYC).", "Our DFT code, RPA@r²SCAN dielectric matrix at one q-point with its ground state (10 atoms, 4 k-points, 660 empty bands, 150 eV screening cutoff): 9 s on 16 vCPUs (Intel Xeon).", "Our DFT code, DD-RSH-CAM single point (10 atoms, 3×3×3 k-mesh): 15 s on 16 vCPUs (Intel Xeon).", "Our DFT code, DD-RSH-CAM's screened stand-in single point with band energies (10 atoms, 3×3×3 k-mesh, bands at 1 k-point): 19 s on 16 vCPUs (Intel Xeon).", "Our DFT code, r²SCAN single point (10 atoms, 4×4×4 k-mesh): 4 s on 4 vCPUs (AMD EPYC).", "Our DFT code, HSE06 single point with band energies (10 atoms, 3×3×3 k-mesh, bands at 1 k-point): 17 s on 16 vCPUs (Intel Xeon).", "Our DFT code, r²SCAN single point with band energies (10 atoms, 5×5×5 k-mesh, bands at 4 k-points): 8 s on 4 vCPUs (Intel Xeon).", "Our DFT code, r²SCAN DFPT Γ-point phonons, permittivity and Born charges with their ground state (10 atoms, 4×4×4 k-mesh, 4×4×4 k-mesh for the field's response in a reduced basis, 8×8×8 k-mesh for the sum of the electric susceptibility): 2.8 min on 16 vCPUs (AMD EPYC).", "pydefect, finite-size charge corrections, 30 runs: 1 to 3 s each on 4 vCPUs (AMD EPYC), summing to 63 s.", "Our DFT code, DD-RSH-CAM single point of a supercell, 7 runs (60 atoms, 1 k-point): from 2.4 min to 19 min (spin-polarised) on 4 vCPUs (Intel Xeon), summing to 63 min.", "Its runs, timed or not, include those on the perfect crystal, and the semilocal search for the defect's structures."]}}